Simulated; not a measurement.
{"material": "amorphous Si₂₁In₁₁Te₆₈", "family": "selector and phase-change alloys", "design": {"base": "Te", "second": "Si", "second_percent": 21, "third": "In", "third_percent": 11, "fourth": null, "fourth_percent": 0}, "nominal_atomic_percent": {"In": 11.0, "Si": 21.0, "Te": 68.0}, "method": "One cell of this glass, which learned potentials quenched from the melt and DFT then relaxed. One cell's values scatter about the glass's. The melts were cooled under a load, which was chosen to bring six trial glasses near their measured densities. So fast a quench leaves more disorder than a real glass has, and the composition may really crystallise or unmix. VASP then calculated the cells in r²SCAN+rVV10 at one k-point, without spin. A cell counts as relaxed if no force is over 0.15 eV/Å. A learned potential proposes how the ions follow a strain or a field, and directions in which it slides are pinned. That can leave one cell's modulus a fifth too high. The moduli are Voigt's averages, an upper bound. Neighbours are counted within 0.4 Å of the sum of their covalent radii but not across four-membered rings, and their means are over the atoms. The mean bond length averages each kind of bond's median. The formation energy is from the elements' crystals and molecules, whose runs had their own cutoff and k-meshes, with no correction. The electrons' responses are plain r²SCAN's. The spectrum is of independent electrons on a finer mesh, with the empty bands raised by HSE06's shift. Tauc's line is fitted where α is 100,000 to 400,000 per cm. The index is at 1550 nm, from that spectrum alone. The index leaves out the defects' absorption, below the Tauc gap or under 0.25 eV in r²SCAN. A nearly gapless cell's index can be a fifth from the others'.", "check_against_measurements": {"summary": "Against measurements on chalcogenide films and glasses, this method's mean error, and its root-mean-square error in a change, were: density 3% low and 4% (32 cases, and 1 with no value); Young's modulus 14% low and 20% (32 cases); index 7% high and 11% (18 cases); dielectric constant κ 4% high and 24% (8 cases, and 2 with no value); Tauc gap 22% low and 29% (27 cases). Over amorphous materials of all sorts, they were 1% high and 2% for 50 bond lengths, and 1% high and 13% for 53 coordination numbers. Between like materials the Tauc gap did no better than predicting no change. There were too few cases to judge dielectric constant κ. No formation energy or thermal conductivity was compared.", "properties": {"density": {"bar": "met", "least_change_taken_as_resolved": "10%"}, "Young's modulus": {"bar": "missed, with an error in a change of 20%, against a bar of 13% and 44% for predicting no change", "least_change_taken_as_resolved": "22%"}, "refractive index": {"bar": "missed, with an error in a change of 11%, against a bar of 3.5% and 22% for predicting no change", "least_change_taken_as_resolved": "13%"}, "mean bond length": {"bar": "missed, with an error in a change of 2.7% among films, against a bar of 2% and 22% for predicting no change", "least_change_taken_as_resolved": "4%"}, "mean coordination number": {"bar": "missed, with an error in a change of 13% (15% among films), against a bar of 10% and 69% for predicting no change", "least_change_taken_as_resolved": "17%"}}, "failed": {"Tauc gap, between like materials": "an error in a change of 29%, against a bar of 9% and 24% for predicting no change"}}, "atoms_in_the_cell": {"In": 10, "Si": 21, "Te": 67}, "density_g_per_cm3": 4.895, "youngs_modulus_gpa": 19.75, "mean_coordination": 2.735, "mean_bond_length_angstrom": 2.652, "formation_energy_ev_per_atom": -0.05, "static_dielectric_constant": 15.506, "refractive_index": 3.277, "tauc_gap_ev": 0.938, "bulk_modulus_gpa": 13.305, "shear_modulus_gpa": 7.884, "electronic_dielectric_constant": 9.707, "hse06_gap_between_levels_at_gamma_ev": 1.083, "failures": [], "structure_from_the_learned_potential": {"cubic_cell_side_angstrom": 15.181, "positions_angstrom": {"In": [[10.117, 3.106, 10.045], [10.16, 6.728, 8.081], [3.944, 0.813, 0.55], [13.336, 7.064, 3.983], [2.291, 9.892, 0.206], [9.707, 0.071, 6.215], [1.373, 6.745, 6.015], [0.039, 14.541, 1.424], [7.016, 8.783, 14.682], [2.106, 7.474, 11.586]], "Si": [[3.823, 4.165, 11.618], [12.349, 11.439, 11.452], [6.279, 3.418, 14.234], [13.47, 11.549, 15.107], [1.51, 0.789, 6.556], [4.349, 1.266, 9.084], [2.668, 13.483, 3.959], [12.366, 10.37, 8.391], [7.355, 7.538, 5.447], [10.29, 8.017, 2.12], [11.913, 13.199, 0.654], [14.835, 3.868, 5.18], [5.074, 11.724, 12.4], [3.027, 12.732, 7.679], [6.747, 10.788, 11.061], [12.949, 2.675, 11.96], [3.237, 10.968, 9.253], [4.445, 1.891, 11.386], [9.415, 14.458, 3.029], [9.321, 6.422, 4.792], [5.182, 8.027, 3.047]], "Te": [[2.291, 2.53, 8.239], [9.21, 9.852, 0.926], [2.694, 11.734, 11.574], [13.932, 10.098, 1.97], [14.512, 1.396, 5.429], [0.171, 13.056, 3.768], [4.98, 10.836, 14.76], [4.788, 7.816, 12.01], [12.689, 7.93, 7.794], [8.358, 14.705, 0.689], [12.918, 4.377, 3.687], [3.377, 0.536, 4.902], [10.463, 10.537, 10.033], [10.362, 1.481, 3.874], [15.045, 1.487, 12.666], [5.582, 5.646, 10.505], [6.817, 9.623, 4.155], [6.097, 2.796, 7.997], [10.827, 8.524, 4.608], [10.002, 3.177, 14.92], [14.301, 11.099, 9.889], [12.111, 11.778, 6.343], [9.3, 5.697, 2.393], [3.962, 4.338, 14.112], [9.951, 5.856, 10.803], [9.89, 12.911, 14.346], [5.324, 6.113, 4.827], [1.784, 8.861, 8.94], [0.778, 13.83, 7.693], [12.394, 9.965, 13.474], [8.371, 1.3, 8.634], [14.908, 4.964, 7.419], [6.148, 13.991, 12.521], [13.125, 4.917, 13.151], [1.336, 6.009, 1.573], [1.571, 1.775, 1.845], [12.695, 7.681, 1.17], [10.613, 1.699, 12.656], [7.814, 13.711, 4.837], [12.709, 6.417, 10.837], [4.04, 13.422, 1.857], [12.762, 2.455, 9.471], [3.717, 7.556, 7.195], [3.527, 11.617, 5.473], [9.881, 4.56, 6.328], [8.166, 8.973, 12.103], [12.314, 13.819, 12.249], [3.252, 0.289, 12.992], [14.772, 14.492, 10.988], [0.267, 3.661, 0.215], [8.204, 12.865, 10.891], [11.153, 12.584, 2.977], [1.888, 4.664, 4.072], [15.062, 8.876, 5.084], [8.21, 5.082, 14.102], [1.501, 4.822, 10.977], [6.869, 2.128, 12.116], [0.761, 7.991, 14.032], [11.797, 14.135, 7.772], [5.663, 6.827, 0.925], [0.648, 12.433, 14.639], [2.789, 8.953, 2.897], [5.02, 14.079, 8.541], [7.752, 8.049, 7.862], [5.648, 10.421, 8.784], [6.249, 2.252, 1.284], [12.737, 0.372, 0.655]]}}, "structure_relaxed_by_dft": {"cubic_cell_side_angstrom": 15.168, "positions_angstrom": {"In": [[10.057, 3.111, 10.163], [10.173, 6.73, 8.139], [3.991, 0.876, 0.574], [13.264, 7.024, 3.967], [2.305, 9.874, 0.177], [9.679, 15.161, 6.387], [1.358, 6.727, 5.935], [0.006, 14.555, 1.346], [6.955, 8.663, 14.616], [2.131, 7.525, 11.522]], "Si": [[3.804, 4.179, 11.556], [12.316, 11.45, 11.444], [6.246, 3.542, 14.229], [13.401, 11.57, 15.075], [1.511, 0.778, 6.541], [4.32, 1.259, 9.125], [2.698, 13.51, 3.918], [12.444, 10.315, 8.345], [7.344, 7.501, 5.503], [10.23, 7.96, 2.1], [11.851, 13.222, 0.689], [14.831, 3.821, 5.095], [5.089, 11.698, 12.369], [3.069, 12.724, 7.654], [6.761, 10.756, 11.024], [12.965, 2.655, 11.957], [3.226, 10.957, 9.22], [4.431, 1.899, 11.419], [9.389, 14.387, 3.191], [9.293, 6.373, 4.837], [5.116, 8.024, 3.059]], "Te": [[2.216, 2.467, 8.305], [9.177, 9.776, 0.838], [2.701, 11.699, 11.557], [13.899, 10.07, 1.929], [14.486, 1.354, 5.418], [0.21, 13.044, 3.703], [5.001, 10.822, 14.726], [4.854, 7.828, 11.871], [12.751, 7.856, 7.776], [8.408, 14.797, 0.835], [12.922, 4.327, 3.583], [3.404, 0.565, 4.914], [10.495, 10.554, 9.922], [10.3, 1.426, 4.048], [15.102, 1.477, 12.593], [5.563, 5.603, 10.382], [6.825, 9.564, 4.158], [6.078, 2.778, 8.024], [10.781, 8.491, 4.589], [9.952, 3.296, 14.906], [14.305, 11.07, 9.926], [12.282, 11.81, 6.337], [9.212, 5.649, 2.433], [3.914, 4.449, 14.056], [10.106, 5.931, 10.899], [9.783, 12.953, 14.415], [5.298, 6.112, 4.828], [1.723, 8.888, 8.864], [0.803, 13.778, 7.641], [12.29, 9.979, 13.46], [8.315, 1.282, 8.76], [14.859, 4.914, 7.326], [6.205, 13.945, 12.495], [13.112, 4.897, 13.156], [1.318, 5.991, 1.483], [1.54, 1.785, 1.778], [12.647, 7.651, 1.157], [10.625, 1.691, 12.719], [7.835, 13.558, 5.016], [12.859, 6.354, 10.723], [4.133, 13.465, 1.858], [12.69, 2.44, 9.464], [3.673, 7.57, 7.172], [3.592, 11.649, 5.435], [9.955, 4.55, 6.396], [8.209, 8.975, 12.08], [12.326, 13.809, 12.295], [3.273, 0.281, 13.043], [14.685, 14.492, 10.887], [0.304, 3.658, 0.065], [8.261, 12.803, 10.856], [11.148, 12.551, 3.014], [1.908, 4.636, 3.988], [14.975, 8.872, 5.072], [8.198, 5.189, 13.992], [1.476, 4.867, 10.916], [6.846, 2.141, 12.183], [0.753, 7.973, 13.978], [11.89, 14.114, 7.83], [5.51, 6.807, 0.927], [0.616, 12.42, 14.579], [2.747, 8.97, 2.906], [5.018, 14.048, 8.633], [7.767, 8.071, 7.908], [5.641, 10.459, 8.734], [6.239, 2.405, 1.306], [12.657, 0.427, 0.747]]}}, "run_times": ["melt and quench on a learned NEP in LAMMPS, and an anneal on PET-MAD-S 1.6, 6 runs (98 to 102 atoms): 953 to 1,096 s each on 4 vCPUs (AMD EPYC).", "r²SCAN+rVV10 relaxation in VASP, 6 runs (98 to 102 atoms): 363 to 2,284 s each on 16 vCPUs (AMD EPYC, Intel Xeon).", "r²SCAN response to a field in VASP, 2 runs (98 to 102 atoms): 2,643 to 2,650 s each on 16 vCPUs (AMD EPYC).", "r²SCAN+rVV10 force constants in VASP, 2 runs (98 to 102 atoms): 489 to 861 s each on 16 vCPUs (AMD EPYC, Intel Xeon).", "r²SCAN+rVV10 elastic constants in VASP, 6 runs (98 to 102 atoms): 764 to 1,340 s each on 16 vCPUs (AMD EPYC, Intel Xeon).", "HSE06 levels in VASP, 4 runs (98 to 102 atoms): 153 to 219 s each on 16 vCPUs (AMD EPYC, Intel Xeon).", "r²SCAN optical spectrum in VASP, 4 runs (98 to 102 atoms): 704 to 1,089 s each on 16 vCPUs (AMD EPYC, Intel Xeon).", "r²SCAN response to a field in VASP, with no result, 2 runs: 97 to 189 s each on 16 vCPUs (AMD EPYC)."]}